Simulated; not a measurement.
{"formula": "C11H10Cl2N4OZn", "space_group": "Fdd2", "property": "Bader charges", "method": {"name": "r²SCAN+rVV10, with Bader's analysis of the density", "program": "our DFT code", "known_error": "In our tests on over 100 crystals, our DFT code's and VASP's mean charges of an element differed by 0.01 e in the median, and by about 0.3 e at most, in perchlorates, where our DFT code's match a calculation with all the electrons."}, "notes": ["Sites are numbered by element in the order of the structure's list, and are given only where an element's atoms differ by 0.05 e or more.", "A Bader charge is not an oxidation state: in a salt it's usually smaller, and in an alloy it also counts how the atoms share the space.", "Our own script averages the atoms' charges, and gives any maximum of the density on a bond between two like atoms of a non-metal or metalloid to those atoms.", "The remaining notes are on the crystal's structure and ground state.", "The gap in r²SCAN+rVV10 is typically 20 to 30% too narrow, by our tests."], "structure": {"cell": {"a": 9.725, "b": 17.949, "c": 15.838}, "sites": [["Zn", "8a", 0, 0, 0.0029], ["C", "8a", 0, 0, 0.3195], ["C", "16b", 0.0165, 0.3806, 0.0334], ["C", "16b", 0.0312, 0.1881, 0.5616], ["C", "16b", 0.0355, 0.2781, 0.1293], ["C", "16b", 0.0656, 0.1284, 0.8937], ["C", "16b", 0.1254, 0.4142, 0.0753], ["O", "8a", 0, 0, 0.3967], ["N", "16b", 0.1073, 0.4727, 0.7723], ["N", "16b", 0.1097, 0.0611, 0.9192], ["H", "16b", 0.0186, 0.3475, 0.4294], ["H", "16b", 0.0046, 0.2236, 0.1518], ["H", "16b", 0.0311, 0.0919, 0.48], ["H", "16b", 0.0897, 0.4577, 0.7112], ["H", "16b", 0.0866, 0.2182, 0.8058], ["Cl", "16b", 0.1165, 0.172, 0.3247]], "relaxed_in": "r²SCAN+rVV10", "starting_structure": "a measured one from the Crystallography Open Database"}, "values": {"mean_charges_e": {"Zn": 1.19, "C": 0.45, "O": -1.26, "N": -1.34, "H": 0.18, "Cl": -0.69}, "charges_of_unlike_sites_e": {"C1": 2.0, "C2": -0.01, "C3": 0.44, "C4": 0.57, "C5": 0.5, "C6": -0.01, "N1": -1.31, "N2": -1.37, "H1": 0.1, "H2": 0.11, "H3": 0.14, "H4": 0.47, "H5": 0.1}, "mean_basin_volumes_Å3": {"Zn": 12.1, "C": 10.1, "O": 15.7, "N": 14.0, "H": 5.7, "Cl": 34.6}}, "ground_state": {"method": "r²SCAN+rVV10", "program": "our DFT code", "energy_above_hull_meV_per_atom": 191, "magnetic_order": "none"}, "notes_on_the_results": {"notes": ["The basins leave out 7% of the cell, where the density is under 0.001 electrons per bohr³."]}, "run_times": {"this_property": ["Our DFT code, r²SCAN+rVV10 single point with Bader charges (58 atoms, 4×4×4 k-mesh): 52 s on 16 vCPUs (AMD EPYC)."]}}